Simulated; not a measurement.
{"formula": "CaNi5Cu7", "space_group": "Imm2", "property": "relaxed structure and formation energy", "method": {"name": "r²SCAN", "program": "dft", "known_error": "On magnetic metals in our tests, it missed measured formation enthalpies by 0.08 eV per atom and volumes by 2% on average. Its competing phases and elements may have used any of our builds. Put on one zero, their energies agreed within 0.13 meV per atom in nine of ten, but about one magnetic run in fifty ended in another state."}, "notes": ["A learned potential took the relaxation's first steps, and DFT finished it. No distortion of lower symmetry was looked for, except any that an order of spins or orbitals brings, so the crystal may be unstable against one.", "The hull is built from a list of measured and predicted phases of these elements, in the same method. Most of those were relaxed by a learned potential and then loosely by DFT, which in a few left the potential's cell as it was.", "In our tests the cohesive energies of 22 transition metals missed by 0.4 eV per atom on average, and a compound carries its elements' errors in proportion.", "The states at the Fermi level are averaged over about 0.1 eV.", "A label such as Ni1 counts that element's sites, in the structure's order.", "The formation energy is relative to fcc Ca, ferromagnetic fcc Ni and fcc Cu.", "Our list of phases has no other structure of this formula, so none was compared."], "caution": "Some of these results are doubtful; see the notes after them.", "structure": {"cell": {"a": 4.702, "b": 8.26, "c": 8.291}, "sites": [["Ca", "2a", 0, 0, 0], ["Ni", "2b", 0, 0.5, 0.2704], ["Ni", "8e", 0.2497, 0.2478, 0.7528], ["Cu", "2a", 0, 0, 0.3537], ["Cu", "2a", 0, 0, 0.6497], ["Cu", "2b", 0, 0.5, 0.7297], ["Cu", "4d", 0, 0.2759, 0.5023], ["Cu", "4d", 0, 0.3534, 0.0025]], "relaxed_in": "r²SCAN", "before_relaxation": {"source": "a calculated one from the Alexandria database", "space_group": "Imm2", "cell": {"a": 4.793, "b": 8.337, "c": 8.367}, "sites": [["Ca", "2a", 0, 0, 0], ["Ni", "2b", 0, 0.5, 0.2714], ["Ni", "8e", 0.2495, 0.2476, 0.7527], ["Cu", "2a", 0, 0, 0.3527], ["Cu", "2a", 0, 0, 0.6504], ["Cu", "2b", 0, 0.5, 0.7281], ["Cu", "4d", 0, 0.2772, 0.502], ["Cu", "4d", 0, 0.3525, 0.0024]]}}, "values": {"formation_energy_eV_per_atom": -0.017, "energy_above_hull_meV_per_atom": 36, "cohesive_energy_eV_per_atom": 4.06, "band_gap_eV": 0.0, "states_at_fermi_level_per_eV_per_atom": 0.54, "unenhanced_sommerfeld_coefficient_mJ_per_K2_per_mol_of_atoms": 1.28, "density_g_per_cm3": 8.03, "volume_Å3_per_atom": 12.38, "magnetic_order": "antiferromagnetic", "kind_of_order_is_decided_in_this_method": false, "net_moment_μB_per_formula_unit": 0.0, "dimensions_of_bonding": 3, "is_polar": true, "nearest_neighbours_Å": {"Ni–Ni": 2.35, "Ni–Cu": 2.39, "Cu–Cu": 2.42, "Ca–Cu": 2.9}, "neighbours": {"Ca": "10 Cu at 2.90 to 3.03 Å and 10 Ni (2 at 3.02, 4 at 3.13 and 4 at 3.18 Å)", "Ni1": "4 Ni at 2.37 Å, 6 Cu (2 at 2.53, 2 at 2.56 and 2 at 2.67 Å) and 2 Ca at 3.02 Å [distorted icosahedron]", "Ni2": "3 Ni (2 at 2.35 and 1 at 2.37 Å), 7 Cu at 2.39 to 2.53 Å and 2 Ca at 3.13 and 3.18 Å [icosahedron]", "Cu1": "9 Cu (5 at 2.45 to 2.59 and 4 at 2.92 Å), 4 Ni at 2.53 Å and 1 Ca at 2.93 Å", "Cu2": "7 Cu (1 at 2.45, 2 at 2.59 and 4 at 2.91 Å), 6 Ni (4 at 2.51 and 2 at 2.56 Å) and 1 Ca at 2.90 Å", "Cu3": "4 Ni at 2.40 Å, 6 Cu (2 at 2.56, 2 at 2.57 and 2 at 2.64 Å) and 2 Ca at 3.03 Å [distorted icosahedron]", "Cu4": "5 Ni (2 at 2.39, 2 at 2.40 and 1 at 2.67 Å), 5 Cu (2 at 2.58, 2 at 2.59 and 1 at 2.64 Å) and 2 Ca at 2.99 Å [distorted icosahedron]", "Cu5": "8 Cu (4 at 2.42 to 2.58 and 4 at 2.91 to 2.92 Å), 5 Ni at 2.53 Å and 1 Ca at 2.92 Å"}, "lowest_mixture_of_other_formulas": [{"formula": "CaNiCu4", "space_group": "P-6m2", "share_of_atoms": 0.462, "formation_energy_eV_per_atom": -0.116, "structure_is_by_analogy": true}, {"formula": "Ni", "share_of_atoms": 0.308}, {"formula": "Cu", "share_of_atoms": 0.231}], "energy_above_that_mixture_meV_per_atom": 36}, "notes_on_the_results": {"notes": ["The relaxed crystal is itself among the listed phases, one from Alexandria.", "The magnetic order is undecided, since the lowest states are too close to rank with confidence. Only some starts reach its moments, and DFT often gives such a metal moments that the real one lacks, so this one's may not be real."]}, "run_times": {"relaxation_and_ground_state": ["The learned potential PET-OMat, first guess at the structure, which DFT may not use (13 atoms): 10 s on 4 vCPUs (AMD EPYC).", "r²SCAN single point, 5 runs (13 atoms): from 32 s (180 k-points, light settings) to 93 s (180 k-points, spin-polarised, light settings) on 4 vCPUs (Intel Xeon), summing to 5.5 min.", "r²SCAN single point, 13 runs: from 23 s (13 atoms, 180 k-points, spin-polarised, light settings) to 4.8 min (26 atoms, 324 k-points, spin-polarised) on 16 vCPUs (Intel Xeon), summing to 21 min.", "r²SCAN relaxation, 2 runs (13 atoms, 256 k-points, spin-polarised, 5 steps): 68 to 81 s each on 16 vCPUs (Intel Xeon).", "r²SCAN single point with band energies, 2 runs (26 atoms, 324 k-points, spin-polarised): 7.8 min (bands at 100 k-points) and 9.6 min (bands at 101 k-points) on 16 vCPUs (Intel Xeon).", "Together these used 11 vCPU-hours."]}}